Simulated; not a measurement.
{"formula": "Hg3ZrS2F6", "space_group": "P-3m1", "property": "electric field gradients and quadrupole couplings", "method": {"name": "r²SCAN", "program": "dft", "known_error": "These runs use's own PAW data, which differ from the ground state's."}, "notes": ["The gradients are for atoms at rest. Vzz is the tensor's principal value of largest size. A coupling is the size of eQVzz/h, for the isotope's tabulated quadrupole moment Q (Stone, IAEA, INDC(NDS)-0833, 2021).", "Spin–orbit coupling is left out, which can move the gradients at and beside Hg. In our tests it moved some heavy elements' by next to nothing, and Bi's in Bi₂Se₃ by over half.", "We haven't compared a gradient at Hg with measurement, so the known error doesn't cover it.", "The remaining notes are on the crystal's structure and ground state.", "The gap of a halide in r²SCAN is typically 25 to 35% too narrow, by our tests."], "caution": "Some of these results are doubtful; see the notes after them.", "structure": {"cell": {"a": 7.203, "c": 5.077}, "sites": [["Hg", "3e", 0.5, 0, 0], ["Zr", "1b", 0, 0, 0.5], ["S", "2d", "1/3", "2/3", 0.2312], ["F", "6i", 0.1335, 0.8665, 0.7249]], "relaxed_in": "r²SCAN", "starting_structure": "a guess, made by putting other elements into another crystal's structure, and relaxing or resizing it with learned potentials"}, "values": {"sites": {"Hg": {"Vzz_1e21_V_per_m2": -60.0, "asymmetry": 0.16, "Vzz_axis": "towards a neighbouring S", "isotope": "201Hg", "quadrupole_coupling_size_MHz": 561, "highest_NQR_line_MHz": 282}, "Zr": {"Vzz_1e21_V_per_m2": 1.69, "asymmetry": 0.0, "isotope": "91Zr", "quadrupole_coupling_size_MHz": 7.21, "highest_NQR_line_MHz": 2.16}, "S": {"Vzz_1e21_V_per_m2": -5.76, "asymmetry": 0.0, "isotope": "33S", "quadrupole_coupling_size_MHz": 9.66, "highest_NQR_line_MHz": 4.83}, "F": {"Vzz_1e21_V_per_m2": 2.92, "asymmetry": 0.81}}}, "ground_state": {"method": "r²SCAN", "program": "dft", "energy_above_hull_meV_per_atom": 0, "magnetic_order": "none"}, "notes_on_the_results": {"notes": ["Where the asymmetry is near 1, Vzz's sign and axis say little."]}, "run_times": {"this_property": ["r²SCAN single point with electric field gradients (12 atoms, 200 k-points): 30 s on 4 vCPUs (Intel Xeon)."]}}